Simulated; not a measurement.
{"formula": "CsGeVI6", "space_group": "C2", "property": "magnetic ground state among collinear orders", "method": {"name": "r²SCAN+U+rVV10 (U = 1 eV on V)", "program": "dft", "known_error": "On oxides and halides with a U in our tests, it told rightly whether a magnet has a net moment or is an antiferromagnet in 158 of 184, missed measured ordered moments by 0.3 μB on average, and gave an order to 10 of 11 that really have none. Its competing phases and elements may have used any of our builds. Put on one zero, their energies agreed within 0.13 meV per atom in nine of ten, but about one magnetic run in fifty ended in another state."}, "notes": ["The moments are spins alone, and a site's is that within a sphere whose radius is about 0.4 of its atom's shortest bond.", "A label such as I1 counts that element's sites, in the structure's order.", "The values with spin–orbit coupling rest on a further run, with no atom moved and the spins started along c. All the others leave it out.", "The crystal's structure is within 0.1 Å of space group P312.", "In our tests on five chlorides and bromides, the gap in r²SCAN with a U was up to 1.5 eV too narrow.", "With spin–orbit coupling a gap in r²SCAN+U+rVV10 is usually too narrow, so it needn't be nearer the real one than the gap without.", "With a U, an order of the d orbitals can distort a crystal far more than it really does."], "caution": "Some of these results are doubtful; see the notes after them.", "structure": {"cell": {"a": 7.359, "b": 12.787, "c": 8.614, "beta": 90.03}, "sites": [["Cs", "2a", 0, 0, 0], ["Ge", "2b", 0, 0.3344, 0.5], ["V", "2b", 0, 0.6675, 0.5], ["I", "4c", 0.1389, 0.509, 0.6891], ["I", "4c", 0.1654, 0.8163, 0.6881], ["I", "4c", 0.1942, 0.1759, 0.6896]], "relaxed_in": "r²SCAN+U+rVV10 (U = 1 eV on V)", "starting_structure": "a calculated one from the Alexandria database"}, "values": {"magnetic_order": "ferromagnetic", "kind_of_order_is_decided_in_this_method": false, "net_moment_μB_per_formula_unit": 2.0, "magnetisation_T": 0.058, "site_moments_μB": {"V": 2.05, "I1": -0.03, "I3": -0.03, "I2": -0.03}, "with_spin_orbit": {"sizes_of_spin_moments_μB": {"V": 2.08}, "net_spin_moment_μB_per_formula_unit": 2.02}, "without_it_on_the_same_k_points": {"sizes_of_spin_moments_μB": {"V": 2.05}, "net_spin_moment_μB_per_formula_unit": 2.0}, "list_of_orders": [{"order": "parallel spins", "energy_meV_per_magnetic_atom": 0}, {"order": "spins opposed in none of the V–V pairs at 7.36 Å, none at 7.38 Å and all at 8.61 Å", "energy_meV_per_magnetic_atom": 0.1}, {"order": "spins opposed in half of the V–V pairs at 7.36 Å, 1/4 at 7.38 Å and none at 8.61 Å", "energy_meV_per_magnetic_atom": 3.4}, {"order": "spins opposed in all of the V–V pairs at 7.36 Å, half at 7.38 Å and all at 8.61 Å", "energy_meV_per_magnetic_atom": 6.5}]}, "ground_state": {"method": "r²SCAN+U+rVV10", "program": "dft", "energy_above_hull_meV_per_atom": 95}, "notes_on_the_results": {"notes": ["By their coarse meshes of k-points, the list's energies can be several meV off.", "The crystal's relaxation began in space group P312 with 9 atoms in the primitive cell, and didn't keep that symmetry.", "The magnetic order is undecided, since the lowest states are too close to rank with confidence. One of them has opposed spins and no net moment, and the values are for another.", "This is the lowest state found from eight collinear starts. The list's distances and energies, per V, are from rougher runs with fewer k-points, on the structure relaxed from parallel spins. With the full k-points, and relaxed only where that promised a gain, the best other state lies 0.1 meV per V higher. The list leaves out further states, from +6.5 up.", "The electrons with a U may settle in several states, and this is the lowest that a search found in this cell. The orbitals with a U have less symmetry than the starting structure, and the atoms were free to follow. A run that starts from free atoms' orbitals, with high parallel spins, ends instead in another insulating state. That lies 7 meV per atom above the lowest state that a search of the orbitals finds, with both on a starting guess that a learned potential had relaxed and DFT hadn't."]}}